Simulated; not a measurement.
{"formula": "Cs2TeBr6", "space_group": "Fm-3m", "property": "the band gap in LAK, TASK, mTASK or HLE17, semilocal stand-ins for a hybrid", "method": {"name": "a meta-GGA made for gaps, starting from the crystal as relaxed in r²SCAN+rVV10", "program": "VASP 6.6.1", "settings": {"functional": "LAK"}, "run_in": "LAK", "in_general": "Each meta-GGA is self-consistent on the ground state's structure and magnetic order, without spin–orbit coupling. In our tests against measured gaps, mean errors for s–p semiconductors and wide-gap insulators were: TASK +0.1 and −0.5 eV, mTASK +0.4 and +0.5, LAK −0.2 and −2.4, HLE17 −0.3 and −1.7, and r²SCAN −0.6 and −2.5. All were low for oxides with empty d shells, and TASK averaged −0.7 in oxides and fluorides. VASP gives the levels, and our own scripts find the band edges. Any check in GPAW calls Libxc through a wrapper of our own for LAK and HLE17, and makes some of its PAW files afresh."}, "values": {"band_gap_in_LAK_in_eV": 2.15, "excess_of_the_least_direct_gap_over_the_band_gap_in_LAK_in_eV": 0.28}, "structure": {"cell": {"a": 10.866}, "sites": [["Cs", "8c", 0.25, 0.25, 0.25], ["Te", "4a", 0, 0, 0], ["Br", "24e", 0.2499, 0, 0]], "relaxed_in": "r²SCAN+rVV10", "starting_structure": "a measured one from the Crystallography Open Database"}, "notes_on_the_results": {"notes": ["Band gap in LAK, by VASP, on the structure that r²SCAN+rVV10 gave: 2.15 eV, indirect, from W to L. The least direct gap is 2.43 eV, at L.", "Band gap in r²SCAN+rVV10 itself, by our DFT code in the ground state: 2.10 eV, indirect, from W to L."]}, "run_times": {"this_calculation": ["VASP, LAK ground state and band-edge search (9 atoms, 3×3×3 k-mesh): 1.8 min on 16 vCPUs (AMD EPYC)."]}}